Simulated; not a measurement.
{"formula": "Sc6SiBi2", "space_group": "P-62m", "property": "a calculation that gave no result", "of": {"calculation": "magnetocrystalline anisotropy", "settings": {"functional": "r2SCAN", "self-consistent": false}}, "method": {"name": "magnetocrystalline anisotropy, for the crystal as relaxed in r²SCAN", "program": "dft"}, "notes": ["The remaining notes are on the crystal's structure and ground state.", "r²SCAN can give a metal moments that are too large, or that the real one lacks, and can choose the wrong order."], "caution": "The crystal's structure or ground state is in some doubt; see the notes after the results.", "structure": {"cell": {"a": 7.647, "c": 4.107}, "sites": [["Sc", "3f", 0.3886, 0, 0], ["Sc", "3g", 0.7637, 0, 0.5], ["Si", "1a", 0, 0, 0], ["Bi", "2d", "1/3", "2/3", 0.5]], "relaxed_in": "r²SCAN", "starting_structure": "a calculated one from the Alexandria database"}, "ground_state": {"method": "r²SCAN", "program": "dft", "energy_above_hull_meV_per_atom": 1, "magnetic_order": "ferromagnetic", "kind_of_order_is_decided_in_this_method": false}, "notes_on_the_results": {"notes": ["The anisotropy is not settled, since the spins' response to spin–orbit coupling could not be solved.", "The remaining notes are on the crystal's structure and ground state.", "The magnetic order is undecided, since the lowest states are too close to rank with confidence."]}, "run_times": {"this_calculation": ["r²SCAN single point with force-theorem magnetic anisotropy, stopped by an error (9 atoms, 225 k-points, spin-polarised): 43 s on 16 vCPUs (AMD EPYC)."]}}